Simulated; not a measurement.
{"material": "amorphous SiO₂/largely crystalline HfO₂ with an oxide layer of 50% Sn and 50% Te", "family": "dipole layers between amorphous silica and largely crystalline hafnia", "design": {"dopant": "Sn", "codopant": "Te", "share": 50}, "added_cations_1e14_per_cm2": {"Sn": 3.63, "Te": 3.63}, "method": "Learned potentials made this structure. NEP89 quenched the two films, and PET-MAD relaxed them, and then, with every mass set to 25 u, melted the middle of the stack at 5000 K, held it at 3200 K for 4.5 ps, cooled it to 1400 K in 9 ps and then to 100 K, and relaxed it. r²SCAN at 500 eV (PAW, Γ point, dipole correction) then relaxed it for up to 12 steps, towards 0.12 eV/Å. Atoms tagged 0 stayed where the potentials put them, and those tagged 2 moved as one body. The undoped stacks' and crystalline oxides' values were calculated beforehand in the DFT code, with the same PAW files. A threshold shift is the vacuum step of a blank, which is the same stack with a layer of HfO₂, less this stack's.", "check_against_measurements": "This method missed its check: for six elements, differences between mean shifts were 0.32 V off, where 0.25 was allowed and predicting no change gives 0.44. That supports a large change's direction, and not its size. The other quantities are unchecked. No measured shift was compared for Sn. No measured shift was compared for Te.", "limits": "There is no silicon channel, gate metal or fixed charge, and the layer was put at the interface by hand. The potentials have no explicit long-range electrostatics. PET-MAD's energies favour large dipoles more than r²SCAN's do, so it probably exaggerates differences between layers. The slab's free faces can set its gap. The melt's height is fixed by an assumed volume for each oxide, which the added thickness mostly repeats.", "note": "This is one small glass. Its step scatters from glass to glass by 0.6 to 1.2 V, depending on the layer, so only the mean of many is a prediction. A state's shares are as the DFT code divides it among the atoms, and another division would give other shares.", "zero_of_the_shifts": "The blank only adds HfO₂ to HfO₂, which should shift nothing, yet its vacuum step lies 0.26 ± 0.05 V from that of the stack with no layer, for an unknown cause. So the zero of these shifts is unsure by about that much, and those from the blank were mostly more negative than the measured ones.", "threshold_shift_of_all_cells_V": {"mean": -0.39, "standard_error": 0.078, "cells": 126, "mean_from_the_stack_with_no_layer": -0.134}, "r2SCAN": {"vacuum_step_hafnia_less_silica_eV": -1.725, "slab_gap_eV": 2.701, "highest_filled_state_shares": {"O": 0.94, "Si": 0.05, "Hf": 0.0, "Sn": 0.0, "Te": 0.0}, "lowest_empty_state_shares": {"O": 0.45, "Si": 0.02, "Hf": 0.01, "Sn": 0.03, "Te": 0.49}, "threshold_shift_V": 0.958, "largest_force_left_eV_per_angstrom": 0.062, "dopants": {"Sn": {"effective_coordination_number": 5.12, "oxygen_bond_angstrom": 2.026, "share_of_its_oxygens_on_Si": 0.17, "share_of_its_oxygens_on_Hf": 0.56}, "Te": {"effective_coordination_number": 2.97, "oxygen_bond_angstrom": 1.864, "share_of_its_oxygens_on_Si": 0.42, "share_of_its_oxygens_on_Hf": 0.33}}, "Si_O_Si_bridges": 44, "oxygens_on_one_Si": 9, "O_O_bonds": 0}, "structure_from_the_learned_potentials": {"cell_angstrom": [10.5, 10.5, 30.0], "elements": "O Si Si O O Si Si O O Si O O O O O O Si Si O O O O O Si O O O O O Si O O Si Si Si O O O O O Si O Si O O Si O Si O O O O O O Si Si Si O Si O Si O O O O O Si Si Si O O O O O Hf O O O O O Hf O Hf O Hf O O O O Hf O O O O O Hf O Hf Hf O Hf O O Hf Hf O O O O Hf O O Hf O O Hf Hf O Hf Hf O Hf Hf O O O Hf O O O O Hf O Hf O O Hf Hf O O O O O O Sn Sn O O O Te O Te O O O Sn Te Te O O O Sn O O O O O O", "tags": "100010010110110111110011000011111010011100101100100110011100101100100111222212212121221211222221122221211212112212211212111111212112211222111111111111111111111111111111", "positions_angstrom": [[0.632, 3.551, 10.788], [0.858, 0.258, 6.679], [0.683, 7.931, 6.331], [0.767, 7.976, 7.961], [5.044, 4.064, 13.302], [5.648, 7.048, 6.586], [1.409, 3.101, 6.744], [4.388, 7.912, 12.355], [6.904, 7.275, 5.533], [2.962, 1.002, 11.781], [0.003, 10.067, 12.349], [8.52, 2.298, 8.206], [4.315, 1.745, 12.217], [5.022, 1.873, 14.743], [2.857, 6.079, 8.051], [3.14, 9.942, 11.883], [1.188, 6.625, 13.666], [5.289, 2.493, 13.245], [9.045, 8.03, 11.284], [1.764, 8.78, 10.323], [10.346, 3.455, 6.486], [1.143, 9.414, 5.797], [4.485, 6.304, 14.901], [9.486, 9.556, 11.116], [4.306, 6.373, 5.93], [8.108, 4.556, 6.985], [7.948, 8.412, 7.618], [8.141, 2.042, 5.733], [8.333, 0.153, 11.253], [7.598, 2.575, 9.57], [6.745, 6.956, 11.147], [1.012, 5.984, 10.059], [5.975, 7.962, 12.228], [8.178, 8.204, 5.997], [6.795, 10.47, 10.794], [1.36, 10.481, 8.202], [1.685, 6.778, 5.803], [2.456, 1.681, 10.42], [6.457, 9.4, 9.62], [1.902, 7.75, 12.755], [8.206, 0.493, 6.287], [6.148, 6.028, 7.734], [8.071, 3.06, 12.521], [6.993, 0.261, 7.382], [0.953, 5.325, 12.718], [2.914, 8.249, 11.518], [1.627, 2.932, 8.331], [8.802, 3.104, 6.81], [9.981, 9.708, 9.62], [5.395, 8.51, 7.315], [6.852, 3.969, 9.236], [8.399, 2.924, 10.944], [3.379, 6.984, 10.484], [9.749, 0.4, 6.801], [2.838, 5.842, 6.457], [1.942, 3.126, 9.889], [8.303, 6.67, 10.736], [6.599, 7.359, 13.619], [6.639, 9.308, 8.05], [1.596, 1.596, 6.111], [0.318, 5.1, 11.233], [2.412, 4.269, 6.171], [6.234, 9.601, 12.054], [6.526, 1.405, 10.032], [9.667, 7.594, 5.808], [8.064, 9.692, 5.292], [2.602, 5.894, 9.634], [0.899, 9.18, 9.052], [7.376, 5.182, 8.302], [8.291, 6.2, 9.181], [9.263, 5.516, 11.366], [3.016, 4.343, 10.026], [4.674, 6.521, 22.897], [4.344, 8.27, 24.708], [3.196, 10.021, 24.282], [7.153, 4.771, 24.661], [8.183, 7.437, 18.819], [9.597, 8.274, 24.705], [7.196, 10.024, 22.702], [6.822, 2.06, 12.869], [0.532, 1.271, 23.175], [3.384, 8.222, 20.856], [5.789, 4.77, 23.183], [0.99, 2.771, 18.878], [3.199, 3.02, 24.279], [1.901, 4.776, 24.658], [8.943, 2.849, 19.026], [7.202, 6.515, 22.7], [8.589, 1.263, 20.941], [7.454, 10.008, 20.595], [4.672, 3.021, 22.888], [4.67, 10.024, 22.897], [9.923, 6.524, 22.892], [1.9, 1.271, 24.648], [9.596, 4.776, 24.708], [2.255, 9.958, 20.583], [3.12, 7.033, 18.731], [8.452, 6.521, 24.285], [5.787, 1.273, 23.186], [9.594, 1.267, 24.703], [8.45, 3.022, 24.29], [3.589, 9.974, 19.005], [1.946, 3.025, 22.695], [2.181, 2.991, 20.633], [1.91, 6.699, 17.087], [7.202, 3.022, 22.703], [3.35, 1.216, 20.865], [9.922, 3.025, 22.899], [0.813, 1.333, 21.069], [10.016, 1.202, 19.513], [9.916, 10.021, 22.887], [7.155, 8.271, 24.653], [10.062, 4.608, 18.912], [1.946, 10.018, 22.694], [1.951, 6.52, 22.695], [7.512, 3.083, 20.561], [7.405, 6.576, 20.593], [4.341, 1.276, 24.707], [4.754, 8.305, 19.253], [3.198, 6.52, 24.283], [6.705, 5.134, 15.996], [4.838, 1.141, 19.402], [2.096, 6.558, 20.529], [6.102, 4.753, 21.053], [0.579, 6.602, 19.085], [3.318, 4.839, 20.494], [0.537, 4.775, 23.18], [0.846, 4.673, 20.936], [1.903, 8.273, 24.652], [6.08, 2.981, 19.118], [0.823, 8.271, 21.026], [8.45, 10.02, 24.284], [7.153, 1.275, 24.662], [9.967, 8.393, 19.396], [6.036, 8.204, 20.958], [4.343, 4.767, 24.702], [0.536, 8.275, 23.177], [5.785, 8.272, 23.183], [6.065, 9.974, 19.133], [6.092, 1.245, 21.039], [3.814, 4.861, 17.429], [8.603, 4.935, 20.431], [8.671, 8.313, 20.987], [2.378, 2.021, 16.015], [4.85, 4.59, 19.203], [2.44, 3.429, 17.424], [1.061, 4.812, 17.31], [9.502, 2.415, 13.19], [10.151, 7.244, 14.07], [4.7, 8.066, 15.414], [3.047, 8.305, 16.308], [3.87, 0.826, 15.795], [8.901, 5.278, 17.577], [5.972, 6.268, 19.002], [0.212, 7.946, 16.971], [7.343, 6.476, 17.256], [0.172, 1.013, 13.574], [9.735, 8.483, 15.436], [5.618, 7.852, 17.113], [1.766, 6.274, 15.108], [0.81, 10.029, 19.143], [6.232, 5.42, 14.142], [3.527, 2.784, 19.0], [4.854, 1.227, 17.263], [7.795, 4.45, 13.236], [1.838, 1.567, 12.95], [8.076, 7.896, 15.922], [8.831, 10.115, 19.011]]}, "structure_after_r2SCAN": {"cell_angstrom": [10.5, 10.5, 30.0], "elements": "O Si Si O O Si Si O O Si O O O O O O Si Si O O O O O Si O O O O O Si O O Si Si Si O O O O O Si O Si O O Si O Si O O O O O O Si Si Si O Si O Si O O O O O Si Si Si O O O O O Hf O O O O O Hf O Hf O Hf O O O O Hf O O O O O Hf O Hf Hf O Hf O O Hf Hf O O O O Hf O O Hf O O Hf Hf O Hf Hf O Hf Hf O O O Hf O O O O Hf O Hf O O Hf Hf O O O O O O Sn Sn O O O Te O Te O O O Sn Te Te O O O Sn O O O O O O", "tags": "100010010110110111110011000011111010011100101100100110011100101100100111222212212121221211222221122221211212112212211212111111212112211222111111111111111111111111111111", "positions_angstrom": [[0.698, 3.521, 10.786], [0.858, 0.258, 6.679], [0.683, 7.931, 6.331], [0.767, 7.976, 7.961], [5.207, 4.012, 13.132], [5.648, 7.048, 6.586], [1.409, 3.101, 6.744], [4.435, 7.83, 12.368], [6.904, 7.275, 5.533], [3.054, 0.956, 11.762], [0.05, 9.981, 12.331], [8.52, 2.298, 8.206], [4.419, 1.619, 12.287], [5.124, 1.971, 14.795], [2.857, 6.079, 8.051], [3.261, 9.893, 11.77], [1.285, 6.574, 13.647], [5.417, 2.441, 13.234], [9.098, 7.977, 11.267], [1.739, 8.754, 10.336], [10.346, 3.455, 6.486], [1.143, 9.414, 5.797], [4.667, 6.059, 14.953], [9.519, 9.507, 11.108], [4.306, 6.373, 5.93], [8.108, 4.556, 6.985], [7.948, 8.412, 7.618], [8.141, 2.042, 5.733], [8.362, 0.092, 11.29], [7.605, 2.568, 9.571], [6.794, 6.909, 11.142], [1.062, 5.965, 10.066], [6.017, 7.894, 12.235], [8.178, 8.204, 5.997], [6.826, 10.434, 10.816], [1.36, 10.481, 8.202], [1.685, 6.778, 5.803], [2.587, 1.703, 10.423], [6.479, 9.385, 9.626], [1.988, 7.715, 12.753], [8.206, 0.493, 6.287], [6.148, 6.028, 7.734], [8.2, 2.942, 12.508], [6.993, 0.261, 7.382], [0.975, 5.3, 12.7], [2.968, 8.223, 11.496], [1.627, 2.932, 8.331], [8.802, 3.104, 6.81], [9.973, 9.704, 9.605], [5.395, 8.51, 7.315], [6.852, 3.969, 9.236], [8.463, 2.87, 10.916], [3.434, 7.009, 10.426], [9.749, 0.4, 6.801], [2.838, 5.842, 6.457], [2.005, 3.117, 9.879], [8.349, 6.632, 10.714], [6.668, 7.259, 13.612], [6.639, 9.308, 8.05], [1.596, 1.596, 6.111], [0.359, 5.065, 11.215], [2.412, 4.269, 6.171], [6.279, 9.535, 12.073], [6.558, 1.385, 10.072], [9.667, 7.594, 5.808], [8.064, 9.692, 5.292], [2.643, 5.885, 9.628], [0.899, 9.18, 9.052], [7.376, 5.182, 8.302], [8.317, 6.192, 9.154], [9.302, 5.465, 11.316], [3.073, 4.34, 10.011], [5.034, 5.913, 22.844], [4.704, 7.662, 24.655], [3.556, 9.413, 24.229], [7.513, 4.163, 24.609], [8.504, 6.854, 18.786], [9.957, 7.666, 24.652], [7.556, 9.416, 22.649], [6.942, 1.961, 12.896], [0.892, 0.663, 23.123], [3.706, 7.589, 20.804], [6.148, 4.162, 23.13], [1.315, 2.26, 18.802], [3.558, 2.413, 24.227], [2.261, 4.168, 24.605], [9.272, 2.258, 18.976], [7.562, 5.907, 22.647], [8.943, 0.661, 20.896], [7.778, 9.413, 20.537], [5.032, 2.413, 22.836], [5.03, 9.416, 22.844], [10.283, 5.917, 22.839], [2.259, 0.663, 24.595], [9.956, 4.168, 24.656], [2.6, 9.357, 20.545], [3.393, 6.414, 18.637], [8.812, 5.913, 24.232], [6.147, 0.665, 23.134], [9.954, 0.659, 24.651], [8.81, 2.414, 24.237], [3.92, 9.362, 18.983], [2.306, 2.417, 22.643], [2.524, 2.397, 20.578], [2.05, 6.322, 17.051], [7.562, 2.414, 22.651], [3.706, 0.617, 20.813], [10.282, 2.417, 22.847], [1.162, 0.764, 21.006], [10.352, 0.622, 19.468], [10.276, 9.413, 22.834], [7.515, 7.663, 24.601], [10.378, 4.029, 18.834], [2.306, 9.41, 22.642], [2.311, 5.913, 22.642], [7.847, 2.462, 20.503], [7.741, 5.976, 20.55], [4.701, 0.668, 24.655], [5.069, 7.706, 19.207], [3.558, 5.912, 24.23], [6.96, 4.766, 15.851], [5.158, 0.532, 19.31], [2.419, 5.951, 20.459], [6.45, 4.137, 20.989], [0.854, 6.038, 19.022], [3.667, 4.245, 20.406], [0.897, 4.167, 23.128], [1.195, 4.089, 20.879], [2.263, 7.665, 24.599], [6.436, 2.346, 19.042], [1.164, 7.666, 20.977], [8.81, 9.412, 24.231], [7.512, 0.667, 24.61], [10.287, 7.826, 19.378], [6.373, 7.597, 20.898], [4.703, 4.159, 24.65], [0.896, 7.667, 23.124], [6.144, 7.664, 23.131], [6.396, 9.381, 19.078], [6.433, 0.653, 20.965], [4.338, 4.15, 17.336], [8.943, 4.345, 20.35], [8.998, 7.724, 20.955], [2.588, 1.523, 16.009], [5.219, 3.959, 19.138], [2.801, 2.929, 17.394], [1.465, 4.347, 17.238], [9.627, 2.272, 13.125], [10.315, 7.284, 14.11], [4.899, 7.778, 15.57], [3.228, 7.963, 16.401], [4.15, 0.538, 15.526], [9.206, 4.666, 17.479], [6.334, 5.642, 18.942], [0.349, 7.57, 17.039], [7.656, 5.907, 17.235], [0.258, 0.873, 13.575], [9.815, 8.274, 15.614], [5.823, 7.348, 17.185], [1.868, 6.108, 15.058], [1.146, 9.448, 19.125], [6.397, 5.29, 14.073], [3.849, 2.166, 18.95], [5.068, 0.542, 17.09], [7.97, 4.348, 13.208], [1.914, 1.42, 12.936], [8.248, 7.418, 15.941], [9.156, 9.54, 18.955]]}, "run_times": ["melt and quench of 2 cells with the learned potential PET-MAD, 64 runs (168 atoms): 2,907 to 5,144 s each on 4 vCPUs (AMD EPYC).", "r²SCAN relaxation, 128 runs (168 atoms): 144 to 926 s each on 16 vCPUs (AMD EPYC, Intel Xeon).", "HSE06 single point, 4 runs (168 atoms): 432 to 620 s each on 16 vCPUs (AMD EPYC)."]}